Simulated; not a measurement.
{"formula": "CdZnTe2", "space_group": "R3m", "property": "point defect", "of": {"defect": "Cd vacancy"}, "method": {"name": "r²SCAN+rVV10 supercell at one k-point, searched from several starting structures in PBEsol, corrected for its size, and set against HSE06's band edges", "program": "VASP 6.6.1, with our DFT code for the band edges and the permittivity, and pydefect 0.10.1 for the correction", "known_error": "This sort of defect wasn't checked systematically, but donors' levels deeper than 0.1 eV were 0.4 eV from measured ones on average, and anion vacancies' 0.6 eV; formation energies were 0.5 eV off for Schottky and Frenkel pairs, nearly all in halides, and a like calculation of neutral oxygen vacancies was 0.8 eV off."}, "notes": ["Charges from +4 to −2 were calculated, in a supercell of 48 atoms whose images lie 11.8 Å apart. There, at one mean-value k-point, away from Γ, VASP relaxed 23 defect structures with PBEsol, and then, with r²SCAN+rVV10, the best at each charge that the defect held. A relaxation stops, often at its first step in the second functional, once it is predicted to gain under 4 meV more in the first or 8 meV in the second, and that gain is counted. One that runs out of steps may have up to 50 meV left. The size correction (after Kumagai and Oba) uses a static permittivity of 10.5 to 10.7 by axis.", "At a charge of 0 or above, the vacancy's holes can bond the anions around it in many ways. So further starting structures brought those anions together, or moved one towards the empty site. The most promising new structures, if any, were also relaxed in r²SCAN+rVV10, and count where it finds them clearly lower. A still lower one isn't ruled out.", "The remaining notes are on the crystal's structure and ground state.", "The gap in r²SCAN+rVV10 is typically 20 to 30% too narrow, by our tests.", "With spin–orbit coupling a gap in r²SCAN+rVV10 is usually too narrow, so it needn't be nearer the real one than the gap without."], "caution": "Some of these results are doubtful; see the notes after them.", "structure": {"cell": {"a": 4.446, "c": 21.933}, "sites": [["Cd", "3a", 0, 0, 0], ["Zn", "3a", 0, 0, 0.4977], ["Te", "3a", 0, 0, 0.128], ["Te", "3a", 0, 0, 0.6176]], "relaxed_in": "r²SCAN+rVV10", "starting_structure": "a calculated one from the Alexandria database"}, "values": {"host_band_gap_eV": 1.69, "stable_charges": [0, -2], "further_charges_may_be_stable": true, "transition_levels": [{"charges": "0/-2", "above_valence_band_eV": 0.28, "below_conduction_band_eV": 1.41}], "formation_energy_with_fermi_level_at_valence_band_top_eV": {"+3": 2.27, "+2": 2.07, "+1": 1.84, "0": 1.77, "-2": 2.33}, "formation_energy_with_fermi_level_in_mid_gap_eV": 0.64, "growth_for_these_energies": {"favours_the_defect": "most", "chemical_potentials_from_elements_at_0_K_eV": {"Cd": -1.03}, "in_equilibrium_with": ["the phases into which the crystal would decompose, in its place", "elemental Te", "solid CdTe from the Materials Project"]}, "opposite_growth": {"chemical_potentials_from_elements_at_0_K_eV": {"Cd": 0.0}, "in_equilibrium_with": ["the phases into which the crystal would decompose, in its place", "elemental Cd"], "adds_to_formation_energy_eV": 1.03}}, "ground_state": {"method": "r²SCAN+rVV10", "program": "our DFT code", "energy_above_hull_meV_per_atom": 21, "magnetic_order": "none"}, "notes_on_the_results": {"notes": ["Aligned by the mean electrostatic potential, HSE06's valence-band top lies 0.23 eV below r²SCAN+rVV10's, and its conduction-band bottom 0.22 eV above r²SCAN+rVV10's, whose gap is 1.23 eV with the supercell's settings. These values leave out spin–orbit coupling, which narrows the ground state's gap by 0.27 eV. Unless it is said below, a deep level stays put while those edges move, so its depth changes by that edge's shift.", "The level (0/−2) is where those two charges cross, but the charge −1 may be stable between them, since no state was found that holds its hole, but with a calculated band mass of 0.53 free-electron masses that would be bound too tightly for a hydrogen-like model. The charge of 0 may not be stable at all, since the state at a charge of −1 may lie lower. No positive state was found to be stable in the gap (though the crossing (+1/0) lies only 0.07 eV inside the valence band).", "At a charge of −2, its 4 nearest Te (at first 2.79 Å away) move about 0.3 Å inwards. At a charge of 0, one Te atom nearby moves 1.2 Å towards the site, and then has 2 Cd at 2.82 Å and 1 Te at 2.85 Å, while one other Te atom moves 0.7 Å towards the site.", "At a charge of +2 it or the atoms near it can rearrange, but the best such structure that was found misses being stable by 0.30 eV where it comes nearest: one Te atom nearby moves 3.3 Å, into the empty site, and then has 3 Te at 2.87 to 3.02 Å.", "These energies put the crystal 21 meV per atom above its competing phases of other formulas, which is within the functional's error, so it is taken as level with them, which narrows the chemical potentials' range or fixes them.", "These further numbers aren't settled. With a calculated band mass of 0.53 free-electron masses, a hydrogen-like model would bind the hole at a charge of −1 by roughly 0.26 eV, though it doesn't hold for so tight an orbit.", "With the Fermi level at the valence-band top, the formation energy is 2.91 eV at a charge of +4. By these runs that charge is never stable, and in a larger cell the defect may not keep it.", "With the Fermi level less than 0.52 eV below the conduction-band bottom its energy is below zero, so it would form until it had pushed the Fermi level back.", "At a charge of +1, where it isn't stable, the last carriers may be the band's own, which only so small a cell holds near the defect. Only the nearest neighbours are listed, so longer bonds may be left out.", "The remaining notes are on the crystal's structure and ground state.", "Another structure of this formula, one from the Materials Project in space group I-42d, lies 18 meV per atom below the crystal."]}, "run_times": {"this_property": ["Our DFT code, r²SCAN single point, 2 runs (4 atoms): 6 s (108 k-points) and 7 s (338 k-points) on 4 vCPUs (AMD EPYC).", "Our DFT code, r²SCAN single point with band energies, 3 runs (4 atoms): from 4 s (108 k-points, bands at 3 k-points) to 15 s (196 k-points, bands at 4 k-points) on 4 vCPUs (AMD EPYC), summing to 27 s.", "Our DFT code, HSE06 single point (4 atoms, 108 k-points): 17 s on 16 vCPUs (AMD EPYC).", "Our DFT code, r²SCAN DFPT Γ-point phonons, permittivity and Born charges with their ground state (4 atoms, 196 k-points, 784-point k-mesh for the density and further k-points of its own for the field's response): 33 s on 16 vCPUs (AMD EPYC).", "pydefect, finite-size charge corrections, 22 runs: 2 s each on 4 vCPUs, summing to 44 s.", "Its runs, timed or not, include those on the perfect crystal, and any on an element, but not those behind its hull of competing phases."]}}